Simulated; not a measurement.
{"formula": "LiMn3Br8", "space_group": "R-3m", "property": "plasma frequency and Fermi velocity", "method": {"name": "r²SCAN+U+rVV10 (U = 1.7 eV on Mn)", "program": "The DFT code and BoltzTraP2 26.3.1", "known_error": "In our tests on 28 metals, its plasma frequencies missed the measured ones by 13% in the median and were mostly too high, most of all in the magnets Fe and FeSn, at 1.7 and 2.6 times the measured."}, "notes": ["BoltzTraP2 interpolated the bands from 189 irreducible k-points. The sums over the Fermi surface are at 300 K, without spin–orbit coupling. The plasma frequency is Drude's, unscreened. All electrons are taken to have one mean free path λ, which isn't calculated. Correlations that make electrons heavier are left out.", "These figures depend on the U, and this method can leave a real Mott insulator metallic.", "These are the figures of the magnetic order that is given, and can change much with that order.", "The remaining notes are on the crystal's structure and ground state.", "r²SCAN+U+rVV10 can choose the wrong magnetic order, or give one to a crystal that really has none."], "caution": "The crystal's structure or ground state is in some doubt; see the notes after the results.", "values": {"plasma_frequency_eV": 0.97, "rms_fermi_velocity_1e5_m_per_s": 1.08, "resistivity_times_mean_free_path_1e-16_ohm_m2": 61.3, "lowest_plasma_frequency_eV": 0.86, "highest_plasma_frequency_eV": 1.02, "resistivity_times_mean_free_path_along_best_axis_1e-16_ohm_m2": 56.1, "resistivity_times_mean_free_path_along_worst_axis_1e-16_ohm_m2": 75.5, "spin_polarisation_of_current_percent": 100}, "structure": {"cell": {"a": 7.61, "c": 18.52}, "sites": [["Li", "3a", 0, 0, 0], ["Mn", "9e", 0.5, 0, 0], ["Br", "6c", 0, 0, 0.2482], ["Br", "18h", 0.1634, 0.8366, 0.5868]], "relaxed_in": "r²SCAN+U+rVV10 (U = 1.7 eV on Mn)", "starting_structure": "a calculated one from the Alexandria database"}, "ground_state": {"method": "r²SCAN+U+rVV10", "program": "dft", "energy_above_hull_meV_per_atom": 23, "magnetic_order": "ferromagnetic"}, "notes_on_the_results": {"notes": ["The plasma frequency is 1.02 eV in the ab plane and 0.86 along c, with a root mean square of 0.97.", "The resistivity times λ is 56.1 × 10⁻¹⁶ Ω m² in the ab plane and 75.5 along c, with a harmonic mean of 61.3.", "The mean plasma frequency is 0.97 eV for the majority spin and 0.00 eV for the minority spin, which add in squares. In these sums the two spins have 0.80 and 0.00 states per eV and atom. With one relaxation time, the current's spin polarisation is 100%, in favour of the majority spin.", "The remaining notes are on the crystal's structure and ground state.", "The ground state's Fermi level lies about 0.2 eV below a gap of about 3.1 eV, with 1 hole between them for every 12 atoms.", "The crystal comes out as a metal with its U, which suits insulators: a U favours moments, and an order of charges or orbitals that would open a gap can be missed."]}, "run_times": {"this_property": ["r²SCAN+U+rVV10 single point with band energies, 5 runs (12 atoms, 400 k-points, spin-polarised): from 10 s (bands at 32 k-points) to 33 s (bands at 85 k-points) on 16 vCPUs, summing to 2.0 min.", "BoltzTraP2, band interpolation and Boltzmann transport, 3 runs (12 atoms, 6 bands): from 3 s (189 irreducible k-points) to 4 s (85 irreducible k-points) on 4 vCPUs (AMD EPYC), summing to 11 s.", "Together these used 33 vCPU-minutes."]}}